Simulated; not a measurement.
{"formula": "SrLuCuS3", "space_group": "Cmcm", "property": "point defect", "of": {"defect": "La on Sr's site"}, "method": {"name": "DD-RSH-CAM supercell at one k-point, with the atoms held where r²SCAN left them after a search in PBEsol, and corrected for its size", "program": "VASP 6.6.1, with our DFT code for the band gap and the permittivities, and pydefect 0.10.1 for the correction", "known_error": "Seventeen donors' levels were 0.19 eV from measured ones on average, but the six deeper than 0.1 eV were 0.4 off and the worst 1.7."}, "notes": ["Charges from +1 to −1 were calculated, in a supercell of 60 atoms whose images lie 10.0 Å apart. There, at one mean-value k-point, away from Γ, VASP relaxed eleven defect structures with PBEsol, and then, with r²SCAN, the best at each charge that the defect held. A relaxation stops, often at its first step in the second functional, once it is predicted to gain under 4 meV more in the first or 8 meV in the second, and that gain is counted. One that runs out of steps may have up to 50 meV left. The size correction (after Kumagai and Oba) uses a static permittivity of 11.7 to 17.7 by axis.", "The remaining notes are on the crystal's structure and ground state.", "r²SCAN puts Cu's and Ag's filled d levels too high, so such a compound's gap is typically 0.6 to 1.1 eV too narrow, and can close."], "caution": "Some of these results are doubtful; see the notes after them.", "structure": {"cell": {"a": 3.889, "b": 12.977, "c": 10.01}, "sites": [["Sr", "4c", 0, 0.2518, 0.25], ["Lu", "4a", 0, 0, 0], ["Cu", "4c", 0, 0.5283, 0.25], ["S", "4c", 0, 0.9256, 0.25], ["S", "8f", 0, 0.3653, 0.5648]], "relaxed_in": "r²SCAN", "starting_structure": "a measured one from the Crystallography Open Database"}, "values": {"stable_charges": null, "transition_levels": null}, "ground_state": {"method": "r²SCAN", "program": "our DFT code", "energy_above_hull_meV_per_atom": 0, "magnetic_order": "none"}, "notes_on_the_results": {"notes": ["VASP then ran DD-RSH-CAM on three of the defect's structures and on the perfect cell, with the atoms held. Those are the states that were stable in r²SCAN or might become so, with any other spin that lay lowest in PBEsol but that neither of the two could hold, and the hybrid hasn't tested any other charge. The valence-band top is the perfect cell's highest level, moved by r²SCAN's step from its k-point to the true top, and the gap of 2.8 eV is DD-RSH-CAM's by our DFT code. DD-RSH-CAM's share of exact exchange falls from 100% at short range to 16% at long range, which is the inverse of the crystal's electronic permittivity, and is half way between at 0.4 Å. In our tests DD-RSH-CAM gives Cu₂O its measured gap, but makes those of CuCl, CuBr and CuI 0.5 to 0.8 eV too wide.", "Its levels in DD-RSH-CAM aren't settled, since at a charge of 0 a carrier has a wide orbital, which in so small a cell gains up to 0.3 eV too much by exchange with itself.", "Counting from the valence-band top, the study from r²SCAN's energies, in HSE06's gap of 2.3 eV, has (+1/0) shallow, about 0.038 eV from the conduction-band bottom by a hydrogen-like model.", "These further numbers aren't settled. By DD-RSH-CAM's own states, at +1, 0 and −1, (+1/0) lies 0.17 eV below the conduction-band bottom. The energy of so spread an electron depends on the cell. At its one k-point, the perfect crystal's lowest empty level lies 0.43 eV above the conduction-band bottom, and the electron gains up to 0.27 eV by exchange with itself.", "The remaining notes are on the crystal's structure and ground state.", "An estimate puts this formula's other structure higher. It rests on a stored DFT result in our DFT code's r²SCAN+rVV10, shifted by a fit to the scale of our DFT code's r²SCAN. Only the shift depends on a structure that a learned potential relaxed."]}, "run_times": {"this_property": ["Our DFT code, r²SCAN DFPT permittivity and Born charges with their ground state (12 atoms, 81 k-points, further k-points of its own for the field's response): 80 s on 4 vCPUs (Intel Xeon 6975P-C).", "Our DFT code, RPA@r²SCAN dielectric matrix at one q-point with its ground state (12 atoms, 3 k-points, 1,054 empty bands, 150 eV screening cutoff): 25 s on 16 vCPUs (Intel Xeon).", "Our DFT code, DD-RSH-CAM single point (12 atoms, 48 k-points): 60 s on 16 vCPUs (AMD EPYC).", "Our DFT code, r²SCAN single point (12 atoms, 48 k-points): 11 s on 4 vCPUs (Intel Xeon).", "Our DFT code, HSE06 single point (12 atoms, 48 k-points): 44 s on 16 vCPUs (AMD EPYC).", "Our DFT code, r²SCAN single point with band energies (12 atoms, 96 k-points, bands at 4 k-points): 18 s on 4 vCPUs (Intel Xeon).", "Our DFT code, r²SCAN DFPT Γ-point phonons, permittivity and Born charges with their ground state (12 atoms, 81 k-points, further k-points of its own for the field's response): 51 s on 16 vCPUs (AMD EPYC).", "pydefect, finite-size charge corrections, 14 runs: 2 to 3 s each on 4 vCPUs, summing to 30 s.", "Its runs, timed or not, include those on the perfect crystal, and the semilocal search for the defect's structures."]}}